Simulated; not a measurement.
{"formula": "CoNi2Cu", "space_group": "P4/mmm", "property": "relaxed structure and formation energy", "method": {"name": "r²SCAN", "program": "dft", "known_error": "On magnetic metals in our tests, it missed measured formation enthalpies by 0.08 eV per atom and volumes by 2% on average. Its competing phases and elements may have used any of our builds. Put on one zero, their energies agreed within 0.13 meV per atom in nine of ten, but about one magnetic run in fifty ended in another state."}, "notes": ["A learned potential took the relaxation's first steps, and DFT finished it. No distortion of lower symmetry was looked for, except any that an order of spins or orbitals brings, so the crystal may be unstable against one.", "The hull is built from a list of measured and predicted phases of these elements, in the same method. Most of those were relaxed by a learned potential and then loosely by DFT, which in a few left the potential's cell as it was.", "In our tests the cohesive energies of 22 transition metals missed by 0.4 eV per atom on average, and a compound carries its elements' errors in proportion.", "The states at the Fermi level are averaged over about 0.1 eV.", "The formation energy is relative to ferromagnetic fcc Co (lower in r²SCAN than its usual form), ferromagnetic fcc Ni and fcc Cu.", "r²SCAN puts the magnetic metals Cr, Fe and Co too low in energy beside many of their compounds, so one that has been made can seem unstable, most of all where that element is among its competing phases. In our tests, the formation energies of CoSb, Co₂P, Zr₂Co, HfCo₂, FeGe, FeSi and Cr₃Si lay about 0.1 to 0.2 eV per atom above measured ones, but those of Pt's alloys with Cr or Fe (CrPt₃, FePt, FePt₃ and Fe₃Pt) lay about as far below.", "r²SCAN can give a metal moments that are too large, or that the real one lacks, and can choose the wrong order."], "structure": {"cell": {"a": 2.483, "c": 6.981}, "sites": [["Co", "1a", 0, 0, 0], ["Ni", "2h", 0.5, 0.5, 0.2433], ["Cu", "1b", 0, 0, 0.5]], "relaxed_in": "r²SCAN", "before_relaxation": {"source": "a calculated one from the Alexandria database", "space_group": "P4/mmm", "cell": {"a": 2.505, "c": 7.081}, "sites": [["Co", "1a", 0, 0, 0], ["Ni", "2h", 0.5, 0.5, 0.242], ["Cu", "1b", 0, 0, 0.5]]}}, "values": {"formation_energy_eV_per_atom": 0.023, "energy_above_hull_meV_per_atom": 35, "cohesive_energy_eV_per_atom": 4.46, "band_gap_eV": 0.0, "states_at_fermi_level_per_eV_per_atom": 0.74, "unenhanced_sommerfeld_coefficient_mJ_per_K2_per_mol_of_atoms": 1.75, "density_g_per_cm3": 9.25, "volume_Å3_per_atom": 10.76, "magnetic_order": "ferromagnetic", "kind_of_order_is_decided_in_this_method": true, "net_moment_μB_per_formula_unit": 3.1, "dimensions_of_bonding": 3, "is_polar": false, "nearest_neighbours_Å": {"Co–Ni": 2.44, "Cu–Cu": 2.48}, "neighbours": {"Co": "8 Ni at 2.44 Å and 4 Co at 2.48 Å [cuboctahedron]", "Ni": "4 Co at 2.44 Å, 4 Ni at 2.48 Å and 4 Cu at 2.51 Å [cuboctahedron]", "Cu": "4 Cu at 2.48 Å and 8 Ni at 2.51 Å [cuboctahedron]"}, "shortest_distances_of_other_pairs_Å": {"Co–Cu": 3.49}, "lowest_mixture_of_other_formulas": [{"formula": "CoNi", "space_group": "Pmma", "share_of_atoms": 0.429, "formation_energy_eV_per_atom": -0.024, "structure_is_from": "our own calculations"}, {"formula": "CoNi8", "space_group": "I4/mmm", "share_of_atoms": 0.321, "formation_energy_eV_per_atom": -0.007, "structure_is_from": "Alexandria"}, {"formula": "Cu", "share_of_atoms": 0.25}], "energy_above_that_mixture_meV_per_atom": 35}, "notes_on_the_results": {"notes": ["Another structure of this formula, one from Alexandria in space group R-3m, lies 3 meV per atom above the crystal, which counts as a tie, and has nearly the same volume."]}, "run_times": {"relaxation_and_ground_state": ["The learned potential PET-OMat, first guess at the structure, which DFT may not use (4 atoms): 10 s on 4 vCPUs (Intel Xeon).", "r²SCAN single point, 14 runs: from 4 s (4 atoms, 726 k-points, light settings) to 24 s (16 atoms, 196 k-points, spin-polarised, light settings) on 4 vCPUs (AMD EPYC), summing to 2.3 min.", "r²SCAN single point, 5 runs (spin-polarised): from 20 s (16 atoms, 192 k-points, light settings) to 65 s (16 atoms, 1,444 k-points) on 16 vCPUs, summing to 2.9 min.", "r²SCAN relaxation (4 atoms, 864 k-points, spin-polarised, 5 steps): 11 s on 4 vCPUs (AMD EPYC).", "r²SCAN relaxation, 5 runs (spin-polarised): from 16 s (8 atoms, 980 k-points, 6 steps) to 54 s (8 atoms, 2,888 k-points, 5 steps) on 16 vCPUs, summing to 2.6 min.", "r²SCAN single point (4 atoms, 726 k-points, spin-polarised, light settings): 11 s on 4 vCPUs (AMD EPYC).", "r²SCAN single point with band energies (4 atoms, 5,776 k-points, bands at 433 k-points, spin-polarised): 15 s on 16 vCPUs (Intel Xeon).", "Together these used 1.7 vCPU-hours."]}}